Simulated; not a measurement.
{"formula": "Cs3CaV2O8", "space_group": "C2/m", "property": "Bader charges", "method": {"name": "r²SCAN, with Bader's analysis of the density", "program": "our DFT code", "known_error": "In our tests on over 100 crystals, our DFT code's and VASP's mean charges of an element differed by 0.01 e in the median, and by about 0.3 e at most, in perchlorates, where our DFT code's match a calculation with all the electrons."}, "notes": ["Sites are numbered by element in the order of the structure's list, and are given only where an element's atoms differ by 0.05 e or more.", "A Bader charge is not an oxidation state: in a salt it's usually smaller, and in an alloy it also counts how the atoms share the space.", "Our own script averages the atoms' charges, and gives any maximum of the density on a bond between two like atoms of a non-metal or metalloid to those atoms.", "Electrons between the atoms, as in an electride, count as an atom's unless the density has a maximum there.", "The remaining notes are on the crystal's structure and ground state.", "r²SCAN can give a metal moments that are too large, or that the real one lacks, and can choose the wrong order."], "caution": "The crystal's structure or ground state is in some doubt; see the notes after the results.", "structure": {"cell": {"a": 10.659, "b": 6.219, "c": 8.23, "beta": 92.26}, "sites": [["Cs", "2a", 0, 0, 0], ["Cs", "4i", 0.3352, 0, 0.7072], ["Ca", "2c", 0, 0, 0.5], ["V", "4i", 0.3282, 0, 0.269], ["O", "4i", 0.1801, 0, 0.3421], ["O", "4i", 0.3183, 0, 0.063], ["O", "8j", 0.0909, 0.2731, 0.6676]], "relaxed_in": "r²SCAN", "starting_structure": "a calculated one from the Alexandria database"}, "values": {"mean_charges_e": {"Cs": 0.87, "Ca": 1.65, "V": 2.22, "O": -1.09}, "charges_of_unlike_sites_e": {"O1": -1.15, "O2": -0.98, "O3": -1.11}, "mean_basin_volumes_Å3": {"Cs": 34.1, "Ca": 12.1, "V": 7.4, "O": 17.9}}, "ground_state": {"method": "r²SCAN", "program": "our DFT code", "energy_above_hull_meV_per_atom": 63, "magnetic_order": "ferromagnetic", "kind_of_order_is_decided_in_this_method": false}, "notes_on_the_results": {"notes": ["The remaining notes are on the crystal's structure and ground state.", "The crystal's relaxation began in space group P-3m1 with 14 atoms in the primitive cell, and didn't keep that symmetry.", "The magnetic order is undecided, since the lowest states are too close to rank with confidence.", "The ground state's Fermi level lies about 0.2 eV below a gap of about 3.8 eV, with 1 hole between them for every 14 atoms. The crystal's carriers and moments are those of holes in its anions' p bands. A functional without exact exchange spreads such holes too far, and so can a hybrid on the same symmetric structure. A real crystal would probably trap them, on single anions or in bonds between two, and not be a magnetic metal."]}, "run_times": {"this_property": ["Our DFT code, r²SCAN single point with Bader charges (28 atoms, 189 k-points, spin-polarised): 1.7 min on 16 vCPUs (AMD EPYC)."]}}